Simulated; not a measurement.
{"formula": "Ca2CuF8", "space_group": "C2/m", "property": "surface energy and band edges", "of": {"face": "(2 0 -1)", "termination": "F, with F at 0.33 Å and Ca at 1.58 Å beneath it as cut"}, "method": {"name": "r²SCAN on a slab, with HSE06 for the band edges that are marked so", "program": "dft", "known_error": "Magnets with a gap are untested, and on ten faces of other crystals ionisation energies were on average 0.8 eV too low in r²SCAN and 0.4 eV off in HSE06, and up to 1.7 and 1.1 too low."}, "notes": ["The slab was started in the crystal's magnetic order, and no other was tried at the face.", "The band edges are the crystal's own, and leave out the face's states in the gap.", "The moments are sizes, for each element's outermost atoms, however deep those lie. Each is within a sphere whose radius is about 0.4 of its atom's shortest bond, so a change in that bond at the face changes the value by that alone.", "The cut breaks 10.6 Ca–F (2.30 to 2.40 Å) bonds per nm², for the two new faces together.", "The slab's atoms weren't shaken in DFT, so any distortion that orders the orbitals at the face may have been missed. In our tests with a U on six faces whose ions have a choice of orbitals, shaking lowered two surface energies, by 12 and 23%.", "The slab is bare and stoichiometric. A learned potential (PET-OMat) chose its cut and starting positions, from which r²SCAN relaxed it, with its middle held. A reconstruction may have been missed.", "The remaining notes are on the crystal's structure and ground state.", "r²SCAN can choose the wrong magnetic order, or give one to a crystal that really has none."], "caution": "Some of these results are doubtful; see the notes after them.", "structure": {"cell": {"a": 9.458, "b": 7.185, "c": 4.435, "beta": 110.17}, "sites": [["Ca", "4i", 0.3409, 0, 0.6407], ["Cu", "2a", 0, 0, 0], ["F", "4i", 0.1124, 0, 0.7626], ["F", "4i", 0.4082, 0, 0.1903], ["F", "8j", 0.1301, 0.177, 0.2621]], "relaxed_in": "r²SCAN", "starting_structure": "a calculated one from the Alexandria database", "slab": {"atoms": 110, "thickness_A": 18.7, "surface_cell": {"a": 7.19, "b": 10.5, "gamma": 90.0}}}, "values": {"surface_energy_J_per_m2": 0.34, "ionisation_energy_eV": 9.42, "electron_affinity_eV": 9.06, "ionisation_energy_hse06_eV": 10.4, "electron_affinity_hse06_eV": 8.88, "gap_at_face_eV": 0.24, "filled_surface_states_above_valence_top_eV": 0.12, "tensile_surface_stress_averaged_over_directions_N_per_m": 0.9, "outer_atoms_move_out_from_slab_middle_A": {"F": 0.19}, "moment_within_spheres_of_topmost_atoms_μB": {"Cu": 0.6}, "their_moment_within_spheres_in_the_crystal_μB": {"Cu": 0.6}}, "ground_state": {"method": "r²SCAN", "program": "dft", "energy_above_hull_meV_per_atom": 40, "magnetic_order": "antiferromagnetic"}, "notes_on_the_results": {"notes": ["The electron affinity lies outside the usual range, so it may be wrong.", "HSE06 was run on a mesh that is coarse for a slab with no gap, so its band edges are less sure.", "The remaining notes are on the crystal's structure and ground state.", "Without a U, the gap in r²SCAN of a compound with moments on an open d shell can be several times too narrow."]}, "run_times": {"this_property": ["The learned potential PET-OMat, first guess at the structure, which DFT may not use (22 atoms): 11 s on 4 vCPUs (AMD EPYC).", "The learned potential PET-OMat, screening and relaxations of candidate slabs, 3 runs (at most 96 atoms): from 1.8 min (1 face) to 11 min (12 faces) on 16 vCPUs (AMD EPYC), summing to 17 min.", "r²SCAN relaxation in a fixed cell, 10 runs (spin-polarised, cell with vacuum): from 83 s (66 atoms, 9 k-points, 6 steps) to 8.4 min (110 atoms, 24 k-points, 4 steps) on 16 vCPUs, summing to 37 min.", "r²SCAN single point, 17 runs (spin-polarised): from 11 s (22 atoms, 140 k-points) to 11 min (110 atoms, 48 k-points, cell with vacuum) on 16 vCPUs, summing to 50 min.", "r²SCAN single point with band energies, 5 runs (spin-polarised): from 14 s (22 atoms, 75 k-points, bands at 1 k-point) to 17 min (110 atoms, 48 k-points, bands at 14 k-points, cell with vacuum) on 16 vCPUs (Intel Xeon), summing to 39 min.", "r²SCAN single point with band energies (22 atoms, 30 k-points, bands at 1 k-point, spin-polarised): 35 s on 4 vCPUs (Intel Xeon).", "HSE06 single point with band energies (22 atoms, 30 k-points, bands at 6 k-points, spin-polarised): 95 s on 16 vCPUs (Intel Xeon).", "HSE06 single point, 4 runs (spin-polarised, cell with vacuum): from 4.1 min (44 atoms, 6 k-points) to 15 min (66 atoms, 6 k-points) on 16 vCPUs (Intel Xeon), summing to 29 min.", "Together these used 46 vCPU-hours.", "These runs were for 4 cuts of its faces together."]}}